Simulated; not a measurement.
{"subject": "InP with Cd on 6.25% of the In sites (1.2×10²¹ cm⁻³)", "series": ["Dopants on 6.25% of the In sites of InP (1.2×10²¹ cm⁻³)", "Cd on In in InP"], "host": {"name": "InP", "space_group": "F-43m", "conventional_vectors_ang": {"a": [5.886, 0.0, 0.0], "b": [0.0, 5.886, 0.0], "c": [0.0, 0.0, 5.886]}, "about": "Its lattice was relaxed beforehand in our DFT code, with r²SCAN+rVV10.", "conduction_edge_at": "Γ", "valence_edge_at": "Γ"}, "cell": {"about": "One neutral dopant in a periodic cell with the undoped lattice, so the dopants form an ordered array, all of them substitutional, with no pairs, clusters or compensating defects. It doesn't show whether so much can be dissolved, or how much of it would be active in a real sample. In particular, one neutral dopant can't form a negative DX centre by taking another's electron.", "formula": "In15P16Cd", "nearest_dopants_apart_ang": 10.2, "vectors_ang": [[-5.886, 5.886, 5.886], [5.886, -5.886, 5.886], [5.886, 5.886, -5.886]]}, "structure": {"method": "r²SCAN in VASP 6.6.1 (our patched build), on a k-mesh of 3×3×3, through Γ, with our own optimiser. PBEsol first relaxed 6 starts with no symmetry in a cell of 64 atoms: the dopant on its site, with its neighbours moved out or in, with a bond broken in either of two ways, and shaken. r²SCAN then relaxed the lowest few there, each with the symmetry that it nearly had, and the best once more with no symmetry and a bond stretched. The lowest, and up to three others that might be lower at this concentration, were then relaxed in this cell. A form with less symmetry is taken only if it's lower by about 0.03 eV. In r²SCAN, a dopant whose valence differs from the replaced atom's began with a moment, and unless one is given lost it, or was lower without it. A hybrid's own relaxation, which wasn't run, might trap a carrier that this leaves free.", "site": "In site, beside 4 P", "point_group": "-43m", "keeps_the_site's_symmetry": true, "dopant's_move_ang": 0.0, "bonds_ang": ["P 2.546", "P 2.546", "P 2.546", "P 2.546"], "the_replaced_atom's_bonds_ang": ["P 2.549", "P 2.549", "P 2.549", "P 2.549"], "atoms_near_the_dopant_ang": ["Cd 0.000 0.000 0.000", "P 1.470 -1.470 -1.470", "P -1.470 1.470 -1.470", "P -1.470 -1.470 1.470", "P 1.470 1.470 1.470", "In -0.020 -2.936 2.936", "In -0.020 2.936 -2.936", "In -2.936 -0.020 2.936", "In 2.936 2.936 0.020", "In 2.936 0.020 2.936", "In -2.936 2.936 -0.020", "In 0.020 2.936 2.936", "In 0.020 -2.936 -2.936", "In 2.936 -0.020 -2.936", "In 2.936 -2.936 -0.020", "In -2.936 0.020 -2.936", "In -2.936 -2.936 0.020"]}, "lattice_strain": {"method": "r²SCAN in VASP 6.6.1 (our patched build): the doped cell's stress, less the undoped cell's and corrected for the plane waves' cutoff and the forces left on its atoms, over the host's stiffness. This is the strain that would free the cell, to first order, averaged over the dopant's orientations. It includes the free carriers' own effect. The bands below are at the undoped lattice, and the gap's further change is the undoped host's under this strain, in r²SCAN.", "known_error": "Against measured lattices, for 17 dopants in Si, Ge, diamond, GaAs, GaSb and two oxides, the median error in the strain over the dopants' density was 0.25 Å³, or 9%, with every sign right, which passed our check. In those oxides, Nb's in SrTiO₃ was 1% too large, and Sn's in In₂O₃ 37% too small. It has no layered host.", "mean_linear_strain_percent": -0.061, "linear_strain_over_the_dopants'_density_ang3": -0.5, "gap's_further_change_eV": 0.011}, "bands": {"method": "Each method is a self-consistent run in VASP 6.6.1 (our patched build) on the structure above, with a Gaussian smearing of 0.08 eV and no spin–orbit coupling. Our own script unfolds its orbitals by projecting them on the host's Bloch states. A doped cell's band edge is where most of the weight of the host's edge state has gone, so the dopant's own states may lie in the gap beyond it. Where the dopant splits degenerate states, an edge or valley is the mean of those that fold onto one k-point of the cell. Changes are from the same cell with no dopant, and an edge's own shift is against the mean potential at the cores of the host's atoms beyond the dopant's neighbours. A share on an atom is that of the weight within all the atoms' spheres. Carriers count as free where over half of their orbital (or 35%, if that gives a whole number of them) lies on the host's few states nearest the edge, or nearly all on its nearest dozen, and the edge itself holds some. Two filled orbitals that share one such state evenly count as one. The plane waves reach 330 eV, with the PAW files Cd_GW, In_d_GW and P_GW. The undoped host's Fermi surface for that many carriers comes from fine k-meshes of its primitive cell, in the same method, at 0 K, and gives the rigid bands' values. The unfolded band's shift and slope at 4 pairs of k-points then give the values with the dopant, and those with the same carriers in a uniform background in its place. Those points lie away from the array's Bragg planes, on HSE06's surface for the nearest of 0.5, 1, 2 or 3 carriers in the cell. An ordered array also slows an orbital just by mixing in the host's states that it folds nearby, as a random alloy wouldn't. So the slope is divided by that which the same mixture of up to 14 of the nearest would have in the rigid bands. The Fermi level and the edges keep the array's repulsion between those states, except among nearly level ones, whose mean is taken. The optical mass is ne²/ε₀ωp², with ωp unscreened, so a measured plasma edge lies lower by about √ε∞. It has no enhancement by phonons. None of these functionals has the carriers' dynamical screening, which narrows a real doped crystal's gap, and only the hybrid has part of their exchange. The absorption edge is the lowest vertical transition that the carriers don't block, whether or not it's allowed, with no excitons or band tails. The band that holds no carriers is taken to shift as its edge does. The array folds host states near the valence edge onto each other, and the dopant's self-consistent potential mixes them. The scattering potential is the root-mean-square matrix element between those that first become nearly level, about 0.25 eV from the edge and 0.76 Å⁻¹ apart, times the cell's volume. Where a second band is nearly level at the same wavevector, the mean includes the element with it too, which may be zero by symmetry. In the Born approximation the rate of scattering between them goes as its square. It isn't a mobility, and says nothing of scattering between other states. It's left out where the dopant mixes them strongly with further levels.", "known_error": "The masses missed our check against measured plasma energies: for 10 pairs of host and dopant, HSE06's median error was 32%, and the meta-GGAs' 19 to 34%. In HSE06, Mo in In₂O₃ got no mass, and counts as a miss. P in Ge was within 1%, Sn in In₂O₃ about 10% too light, C in GaAs 45% too heavy, and Nb in SrTiO₃ 65% too light. Two labs' masses for Al in ZnO themselves differ by a factor of 1.8. The rise of the absorption edge, or of the Fermi level over the valence edge, missed our check: for 10 donors in oxides and GaN, HSE06's was always above the measured one, by a median of 0.24 eV, or 82%, and the meta-GGAs' by 0.23 to 0.29 eV. It had the right order in 39 of the 41 pairs of one lab's samples that differ by over 0.05 eV. The gap's narrowing by carriers missed our check: for Si in β-Ga₂O₃ and Zn in GaAs, HSE06 gave only about 12% of that inferred from measurements, and the meta-GGAs about 5%. In our tests on F in ZnO and Al in Si, a cutoff of 620 eV with finer grids moved the meta-GGAs' change of gap, Fermi level and mass by at most 1%. For Al in 54 atoms of Si, a finer k-mesh moved HSE06's by 3%, 1% and under 1%. The array's shape matters. For 147 dopants in two shapes of cell, scaled to one concentration, r²SCAN's change of gap differed by a median of 0.012 eV (28% of it), and for one in ten by over 0.04 eV, or more than its own size. Between two shapes of cell, for 120 donors and acceptors in r²SCAN, the dopant's effect on the Fermi level differed by a median of 0.006 eV (2% of its depth), and for one in ten by over 0.04 eV (9%). Its effect on the mass differed by under 4% of the mass for nine in ten. ", "HSE06, a screened hybrid": {"k_mesh": "2×2×2, shifted off Γ", "spin": "It was run without spin.", "outcome": "Each dopant gives 1 free hole to the host's valence band, or 1.2×10²¹ cm⁻³.", "undoped_gap_eV": 1.389, "gap_change_eV": -0.033, "conduction_edge": {"shift_eV": 0.102, "weight_kept_percent": 99, "on_the_dopant_percent": 1.7}, "valence_edge": {"shift_eV": 0.135, "weight_kept_percent": 97, "on_the_dopant_percent": 3.1}, "free_holes": {"with_the_dopant": {"fermi_level_below_the_valence_edge_eV": 0.266, "fermi_level_below_the_conduction_edge_eV": 1.623, "absorption_edge's_rise_eV": 0.455, "optical_mass_in_electron_masses": 0.517, "unscreened_plasma_energy_eV": 1.81}, "undoped_in_a_uniform_background": {"gap_change_eV": -0.009, "fermi_level_below_the_valence_edge_eV": 0.289, "absorption_edge's_rise_eV": 0.501, "optical_mass_in_electron_masses": 0.517, "unscreened_plasma_energy_eV": 1.81}, "undoped_with_rigid_bands": {"fermi_level_below_the_valence_edge_eV": 0.284, "absorption_edge's_rise_eV": 0.506, "optical_mass_in_electron_masses": 0.516, "unscreened_plasma_energy_eV": 1.81, "states_at_the_fermi_level_per_eV_cm3": 6.8e+21}}, "band_at_the_fermi_surface": {"slope_over_the_undoped_band's": 1.0, "at_each_pair_of_k_points": [1.0, 1.0, 1.0, 1.0], "with_only_the_seven_nearest_put_down_to_the_array": 0.99, "with_the_array's_own_slowing": 0.94, "weight_kept_percent": 87, "on_the_dopant_percent": 4.3, "mostly_in_its_shell": "p", "on_the_replaced_atom_when_undoped_percent": 1.6}, "scattering_potential_for_holes_eV_ang3": 70.0}, "r²SCAN, a meta-GGA": {"k_mesh": "6×6×6, shifted off Γ", "spin": "It was run without spin.", "outcome": "Each dopant gives 1 free hole to the host's valence band, or 1.2×10²¹ cm⁻³.", "gap_change_eV": -0.012, "conduction_edge": {"shift_eV": 0.114, "weight_kept_percent": 98, "on_the_dopant_percent": 1.7}, "valence_edge": {"shift_eV": 0.126, "weight_kept_percent": 97, "on_the_dopant_percent": 3.5}, "free_holes": {"with_the_dopant": {"fermi_level_below_the_valence_edge_eV": 0.249, "fermi_level_below_the_conduction_edge_eV": 1.313, "absorption_edge's_rise_eV": 0.454, "optical_mass_in_electron_masses": 0.541, "unscreened_plasma_energy_eV": 1.77}, "undoped_in_a_uniform_background": {"gap_change_eV": 0.024, "fermi_level_below_the_valence_edge_eV": 0.271, "absorption_edge's_rise_eV": 0.511, "optical_mass_in_electron_masses": 0.54, "unscreened_plasma_energy_eV": 1.77}, "undoped_with_rigid_bands": {"fermi_level_below_the_valence_edge_eV": 0.273, "absorption_edge's_rise_eV": 0.49, "optical_mass_in_electron_masses": 0.534, "unscreened_plasma_energy_eV": 1.78, "states_at_the_fermi_level_per_eV_cm3": 7.1e+21}, "rigid_bands'_change_with_spin_orbit_coupling": {"fermi_level's_depth_eV": 0.029, "optical_mass_percent": 4}}, "band_at_the_fermi_surface": {"slope_over_the_undoped_band's": 0.99, "at_each_pair_of_k_points": [0.99, 0.99, 0.99, 0.99], "with_only_the_seven_nearest_put_down_to_the_array": 0.98, "with_the_array's_own_slowing": 0.93, "weight_kept_percent": 85, "on_the_dopant_percent": 4.8, "mostly_in_its_shell": "d", "on_the_replaced_atom_when_undoped_percent": 1.7}, "scattering_potential_for_holes_eV_ang3": 69.0}, "TASK, a meta-GGA made for band gaps": {"k_mesh": "6×6×6, shifted off Γ", "spin": "It was run without spin.", "outcome": "Each dopant gives 1 free hole to the host's valence band, or 1.2×10²¹ cm⁻³.", "gap_change_eV": -0.018, "conduction_edge": {"shift_eV": 0.12, "weight_kept_percent": 98, "on_the_dopant_percent": 1.6}, "valence_edge": {"shift_eV": 0.138, "weight_kept_percent": 96, "on_the_dopant_percent": 3.6}, "free_holes": {"with_the_dopant": {"fermi_level_below_the_valence_edge_eV": 0.259, "fermi_level_below_the_conduction_edge_eV": 2.055, "absorption_edge's_rise_eV": 0.443, "optical_mass_in_electron_masses": 0.523, "unscreened_plasma_energy_eV": 1.8}, "undoped_in_a_uniform_background": {"gap_change_eV": 0.029, "fermi_level_below_the_valence_edge_eV": 0.283, "absorption_edge's_rise_eV": 0.514, "optical_mass_in_electron_masses": 0.52, "unscreened_plasma_energy_eV": 1.8}, "undoped_with_rigid_bands": {"fermi_level_below_the_valence_edge_eV": 0.286, "absorption_edge's_rise_eV": 0.488, "optical_mass_in_electron_masses": 0.514, "unscreened_plasma_energy_eV": 1.81, "states_at_the_fermi_level_per_eV_cm3": 6.8e+21}}, "band_at_the_fermi_surface": {"slope_over_the_undoped_band's": 0.98, "at_each_pair_of_k_points": [0.98, 0.99, 0.98, 0.98], "with_only_the_seven_nearest_put_down_to_the_array": 0.98, "with_the_array's_own_slowing": 0.92, "weight_kept_percent": 84, "on_the_dopant_percent": 5.1, "mostly_in_its_shell": "d", "on_the_replaced_atom_when_undoped_percent": 1.6}, "scattering_potential_for_holes_eV_ang3": 76.0}, "LAK, a meta-GGA made for gaps and bonding": {"k_mesh": "6×6×6, shifted off Γ", "spin": "It was run without spin.", "outcome": "Each dopant gives 1 free hole to the host's valence band, or 1.2×10²¹ cm⁻³.", "gap_change_eV": -0.023, "conduction_edge": {"shift_eV": 0.111, "weight_kept_percent": 98, "on_the_dopant_percent": 1.6}, "valence_edge": {"shift_eV": 0.134, "weight_kept_percent": 96, "on_the_dopant_percent": 3.7}, "free_holes": {"with_the_dopant": {"fermi_level_below_the_valence_edge_eV": 0.232, "fermi_level_below_the_conduction_edge_eV": 1.807, "absorption_edge's_rise_eV": 0.404, "optical_mass_in_electron_masses": 0.578, "unscreened_plasma_energy_eV": 1.71}, "undoped_in_a_uniform_background": {"gap_change_eV": 0.018, "fermi_level_below_the_valence_edge_eV": 0.256, "absorption_edge's_rise_eV": 0.47, "optical_mass_in_electron_masses": 0.575, "unscreened_plasma_energy_eV": 1.71}, "undoped_with_rigid_bands": {"fermi_level_below_the_valence_edge_eV": 0.258, "absorption_edge's_rise_eV": 0.454, "optical_mass_in_electron_masses": 0.569, "unscreened_plasma_energy_eV": 1.72, "states_at_the_fermi_level_per_eV_cm3": 7.5e+21}}, "band_at_the_fermi_surface": {"slope_over_the_undoped_band's": 0.99, "at_each_pair_of_k_points": [0.98, 0.99, 0.99, 0.98], "with_only_the_seven_nearest_put_down_to_the_array": 0.98, "with_the_array's_own_slowing": 0.91, "weight_kept_percent": 83, "on_the_dopant_percent": 5.2, "mostly_in_its_shell": "d", "on_the_replaced_atom_when_undoped_percent": 1.7}, "scattering_potential_for_holes_eV_ang3": 74.0}, "agreement": "The methods agree on the number of free carriers. At the undoped lattice the gap narrows in HSE06, r²SCAN, TASK and LAK. Against the rigid bands', the optical mass changes by no more than 8% in HSE06, r²SCAN, TASK and LAK."}, "run_times": ["PBEsol relaxation of a doped cell in VASP, 6 runs (64 atoms): 189 to 457 s each on 8 vCPUs (AMD EPYC, Intel Xeon).", "r²SCAN relaxation of a doped cell in VASP, 2 runs (64 atoms): 679 to 2,393 s each on 32 vCPUs (AMD EPYC).", "r²SCAN relaxation of a doped cell in VASP (32 atoms): 555 s on 8 vCPUs (AMD EPYC).", "r²SCAN bands of the doped cell in VASP (32 atoms): 563 s on 16 vCPUs (AMD EPYC).", "r²SCAN stress of the doped cell in VASP (32 atoms): 912 s on 16 vCPUs (AMD EPYC).", "r²SCAN stress of the undoped cell in VASP (32 atoms): 750 s on 16 vCPUs (AMD EPYC).", "r²SCAN bands of the undoped cell in VASP (32 atoms): 555 s on 16 vCPUs (AMD EPYC).", "r²SCAN bands of the undoped cell with carriers in a uniform background in VASP (32 atoms): 738 s on 16 vCPUs (AMD EPYC).", "TASK bands of the doped cell in VASP (32 atoms): 702 s on 16 vCPUs (AMD EPYC).", "TASK bands of the undoped cell in VASP (32 atoms): 650 s on 16 vCPUs (AMD EPYC).", "TASK bands of the undoped cell with carriers in a uniform background in VASP (32 atoms): 577 s on 16 vCPUs (AMD EPYC).", "LAK bands of the doped cell in VASP (32 atoms): 871 s on 16 vCPUs (Intel Xeon).", "LAK bands of the undoped cell in VASP (32 atoms): 702 s on 16 vCPUs (AMD EPYC).", "LAK bands of the undoped cell with carriers in a uniform background in VASP (32 atoms): 712 s on 16 vCPUs (AMD EPYC).", "HSE06 bands of the doped cell in VASP (32 atoms): 1,629 s on 32 vCPUs (AMD EPYC).", "HSE06 bands of the undoped cell in VASP (32 atoms): 1,728 s on 32 vCPUs (AMD EPYC).", "HSE06 bands of the undoped cell with carriers in a uniform background in VASP (32 atoms): 1,681 s on 32 vCPUs (AMD EPYC)."]}